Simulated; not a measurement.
{"formula": "BaAuN", "space_group": "C2/m", "property": "relaxed structure and formation energy", "method": {"name": "r²SCAN+rVV10", "program": "our DFT code"}, "notes": ["The values with spin–orbit coupling rest on a further run, with no atom moved and the spins started along c. All the others leave it out.", "The hull is built from a list of measured and predicted phases of these elements, in the same method. Most of those were relaxed by a learned potential and then loosely by DFT, which in a few left the potential's cell as it was.", "In our tests the cohesive energies of 22 transition metals missed by 0.4 eV per atom on average, and a compound carries its elements' errors in proportion.", "The states at the Fermi level are averaged over about 0.1 eV.", "The formation energy is relative to bcc Ba, fcc Au and N₂ molecules.", "Our list of phases has no other structure of this formula, so none was compared."], "caution": "Some of these results are doubtful; see the notes after them.", "structure": {"cell": {"a": 8.166, "b": 4.513, "c": 8.093, "beta": 106.77}, "sites": [["Ba", "4i", 0.0811, 0, 0.2909], ["Au", "4i", 0.3273, 0, 0.9677], ["N", "4i", 0.422, 0, 0.4672]], "relaxed_in": "r²SCAN+rVV10", "before_relaxation": {"source": "a calculated one from the Alexandria database", "space_group": "P-1", "cell": {"a": 4.654, "b": 4.72, "c": 8.192, "alpha": 104.79, "beta": 90.08, "gamma": 118.72}, "sites": [["Ba", "2i", 0.0898, 0.1729, 0.2885], ["Au", "2i", 0.3285, 0.6614, 0.984], ["N", "2i", 0.4254, 0.8469, 0.4663]]}}, "values": {"formation_energy_eV_per_atom": -0.688, "energy_above_hull_meV_per_atom": 77, "cohesive_energy_eV_per_atom": 4.3, "band_gap_eV": 0.0, "states_at_fermi_level_per_eV_per_atom": 0.14, "unenhanced_sommerfeld_coefficient_mJ_per_K2_per_mol_of_atoms": 0.32, "density_g_per_cm3": 8.1, "volume_Å3_per_atom": 23.8, "magnetic_order": "antiferromagnetic", "kind_of_order_is_decided_in_this_method": true, "net_moment_μB_per_formula_unit": 0.0, "formation_energy_with_spin_orbit_eV_per_atom": -0.681, "band_gap_with_spin_orbit_eV": 0.0, "states_at_fermi_level_with_spin_orbit_per_eV_per_atom": 0.13, "dimensions_of_bonding": 3, "is_polar": false, "nearest_neighbours_Å": {"N–N": 1.23, "Au–Au": 2.71, "Ba–N": 2.74}, "neighbours": {"Ba": "5 N (1 at 2.74, 2 at 2.99 and 2 at 3.14 Å) and 6 Au at 3.31 to 3.73 Å", "Au": "3 Au (2 at 2.71 and 1 at 2.72 Å) and 6 Ba at 3.31 to 3.73 Å", "N": "1 N at 1.23 Å and 5 Ba (1 at 2.74, 2 at 2.99 and 2 at 3.14 Å)"}, "shortest_distances_of_other_pairs_Å": {"Ba–Ba": 3.97}, "lowest_mixture_of_other_formulas": [{"formula": "BaAu2", "space_group": "P6/mmm", "share_of_atoms": 0.5, "formation_energy_eV_per_atom": -0.771, "structure_is_from": "the Materials Project"}, {"formula": "BaN2", "space_group": "C2/c", "share_of_atoms": 0.5, "formation_energy_eV_per_atom": -0.758, "structure_is_from": "the Materials Project"}], "energy_above_that_mixture_meV_per_atom": 77}, "repeats": [{"of": "relaxation and ground state", "report": ["VASP relaxed BaAuN again in r²SCAN+rVV10, from our DFT code's structure and magnetic order, with VASP's own PAW files and energies of the elements. Our DFT code's values are in brackets.", "It has space group C2/m, with a = 8.175 Å (8.166 Å), b = 4.522 Å (4.513 Å), c = 8.084 Å (8.093 Å), β = 106.82° (106.77°), and no atom shifted by more than 0.003 Å within the cell.", "Formation energy: −0.694 eV per atom (−0.688).", "Volume: 23.84 Å³ per atom (23.80).", "Gap: 0.00 eV (0.00).", "Largest site moment: 0.23 μB (0.22).", "The repeat started only from the ground state's magnetic order, so it doesn't test which order is lowest."], "run_times": {"this_calculation": ["The learned potential PET-OMat, finite-difference Hessian to precondition DFT's relaxation (12 atoms): 11 s on 4 vCPUs (AMD EPYC)."]}}], "notes_on_the_results": {"notes": ["DFT reaches this structure both by itself and after a learned potential has taken the relaxation's first steps. No distortion of lower symmetry was looked for, except any that an order of spins or orbitals brings, so the crystal may be unstable against one.", "The crystal's relaxation began in space group P-1 with 6 atoms in the primitive cell, and ended within 0.03 Å of the higher symmetry of space group C2/m.", "Through its 5 N, Ba shares a face with 1 Ba, edges with 6 Ba, and corners with 4 Ba (Ba–N–Ba 105°). That count leaves out Au.", "Only some starts reach its moments, and DFT often gives such a metal moments that the real one lacks, so this one's may not be real.", "It has no gap, as the valence and conduction bands overlap, by at least 0.26 eV.", "With spin–orbit coupling it has no gap, as the valence and conduction bands overlap by at least 0.23 eV. Without it there is none, as they overlap by at least 0.26 eV. The two overlaps come from different k-points, so a change in them needn't all be the coupling's.", "Its bands, in r²SCAN+rVV10, touch or overlap only slightly, and that functional can close a real gap."], "on_the_method": {"known_error": "On compounds with a large volume per atom in our tests, it missed measured formation enthalpies by 0.06 eV per atom and volumes by 1.7% on average. Its competing phases and elements may have used any of our builds. Put on one zero, their energies agreed within 0.13 meV per atom in nine of ten, but about one magnetic run in fifty ended in another state."}}, "run_times": {"relaxation_and_ground_state": ["The learned potential PET-MAD, first guess at the structure, which DFT may not use (6 atoms): 11 s on 4 vCPUs (Intel Xeon).", "Our DFT code, r²SCAN+rVV10 single point, 2 runs (6 atoms, 75 k-points, spin-polarised): 15 to 35 s each on 4 vCPUs (Intel Xeon).", "Our DFT code, r²SCAN+rVV10 single point, 13 runs: from 7 s (6 atoms, 256 k-points, light settings) to 23 s (12 atoms, 128 k-points, spin-polarised, light settings) on 16 vCPUs, summing to 3.2 min.", "Our DFT code, r²SCAN+rVV10 relaxation, 6 runs: from 15 s (6 atoms, 108 k-points, spin-polarised, 7 steps) to 75 s (6 atoms, 704 k-points, spin-polarised, 6 steps) on 16 vCPUs, summing to 4.2 min.", "Our DFT code, r²SCAN+rVV10 single point with band energies, 2 runs (12 atoms, 300 k-points, spin-polarised): 32 s (bands at 44 k-points) and 57 s (bands at 424 k-points) on 16 vCPUs (AMD EPYC).", "Our DFT code, r²SCAN+rVV10 single point with density of states (12 atoms, 84 k-points, 672-point k-mesh for the density of states, spin-polarised): 32 s on 16 vCPUs (AMD EPYC).", "Our DFT code, r²SCAN+rVV10+SOC single point with density of states (12 atoms, 84 k-points, 672-point k-mesh for the density of states): 9.8 min on 16 vCPUs (AMD EPYC).", "Our DFT code, r²SCAN+rVV10+SOC single point with band energies (12 atoms, 84 k-points, bands at 14 k-points): 44 s on 16 vCPUs (AMD EPYC).", "Together these used 5.4 vCPU-hours."]}}